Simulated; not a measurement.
{"formula": "LaNiRuP2", "space_group": "I-4m2", "property": "magnetic ordering temperature, exchange couplings and magnons", "method": {"name": "r²SCAN linear response, with a classical Monte Carlo", "program": "The DFT code and UppASD 6.0.2"}, "notes": ["The spins are turned slightly, with all the electrons free to relax, and the energy is mapped on E = −Σ J e·e over pairs of unit vectors, so a positive J favours parallel spins.", "The Curie–Weiss temperature is much rougher than an ordering temperature, and can have the wrong sign where couplings compete.", "A coupling's neighbours are the number of such pairs that an atom of its first site has, on average."], "caution": "Some of these results are doubtful; see the notes after them.", "values": {"curie_temperature_K": 91, "mean_field_temperature_K": 110, "curie_weiss_temperature_K": 110, "model_keeps_the_order": true, "magnon_bandwidth_meV": 149, "spin_wave_stiffness_meV_Å2": 606, "exchange_stiffness_pJ_per_m": 1.6, "mean_spins_with_what_they_induce_μB": {"Ni": 0.56}, "chief_couplings": [{"pair": "Ni–Ni", "distance_Å": 3.82, "neighbours": 4, "J_meV": 1.91}, {"pair": "Ni–Ni", "distance_Å": 5.4, "neighbours": 4, "J_meV": 3.62}, {"pair": "Ni–Ni", "distance_Å": 6.46, "neighbours": 8, "J_meV": 0.14}, {"pair": "Ni–Ni", "distance_Å": 7.64, "neighbours": 4, "J_meV": 0.14}, {"pair": "Ni–Ni", "distance_Å": 8.42, "neighbours": 16, "J_meV": 0.09}, {"pair": "Ni–Ni", "distance_Å": 10.81, "neighbours": 4, "J_meV": 0.27}]}, "structure": {"cell": {"a": 3.821, "c": 11.726}, "sites": [["La", "2a", 0, 0, 0], ["Ni", "2c", 0, 0.5, 0.25], ["Ru", "2d", 0, 0.5, 0.75], ["P", "4e", 0, 0, 0.3576]], "relaxed_in": "r²SCAN", "starting_structure": "a calculated one from the Alexandria database"}, "ground_state": {"method": "r²SCAN", "program": "dft", "energy_above_hull_meV_per_atom": 67, "magnetic_order": "ferromagnetic", "kind_of_order_is_decided_in_this_method": false}, "notes_on_the_results": {"notes": ["In this calculation it is a metal. The moment on Ru (0.18 μB) counts as induced, and not as a spin. Induced moments are by Hirshfeld's partitioning.", "All of one atom's couplings add up to: Ni +28.5 meV. The model fades them out between 12 and 24 Å, and each sum is of the faded ones, though the chief couplings are given whole.", "In the model this order is stable against every small turn, so no spiral, canting or other order lies lower.", "Moments this small change their size as they turn, which the model leaves out, so the temperatures may be wrong by a factor of two or more.", "The magnons are from linear spin-wave theory without anisotropy. Their stiffness is the geometric mean of three principal values that run from 410 to 740 meV Å². The higher magnons would be broadened by the electrons' spin flips. The model holds these small moments at a fixed size, so its magnons may be far off.", "The response is on a k-mesh of 1,125 points, with a smearing of 0.1 eV.", "A metal's distant couplings converge slowly. In our test on 142 metals of up to 16 atoms, by the force theorem, a k-mesh 1.5 times as fine, with the couplings faded out by 36 Å, changed the mean-field temperature by a median 1%. It changed those stiffnesses and magnon speeds that we would give as values by a median 3%, and one in ten by over 14%, and it reversed the order's stability against small turns in 9 of the metals.", "The remaining notes are on the crystal's structure and ground state.", "The magnetic order is undecided, since the lowest states are too close to rank with confidence. DFT often gives a metal weak moments that the real one lacks, so this one's may not be real."]}, "run_times": {"this_property": ["r²SCAN single point (5 atoms, 200 k-points, spin-polarised, light settings): 13 s on 4 vCPUs (Intel Xeon).", "r²SCAN single point with exchange couplings (5 atoms, 1,125 k-points, spin-polarised): 11 min on 4 vCPUs (Intel Xeon).", "UppASD, classical Heisenberg Monte Carlo temperature scan with the model's ground state and spin waves (1 spin and 334 couplings per cell, supercells of some thousands of spins): 5.2 min on 2 vCPUs (Intel Xeon).", "Together these used 57 vCPU-minutes."]}}